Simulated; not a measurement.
{"formula": "CaLa2In2", "space_group": "P4/mbm", "property": "a calculation that gave no result", "of": {"calculation": "magnetocrystalline anisotropy", "settings": {"functional": "r2SCAN", "self-consistent": false}}, "method": {"name": "magnetocrystalline anisotropy, for the crystal as relaxed in r²SCAN", "program": "dft"}, "notes": ["The remaining notes are on the crystal's structure and ground state.", "r²SCAN can give a metal moments that are too large, or that the real one lacks, and can choose the wrong order."], "structure": {"cell": {"a": 8.631, "c": 4.538}, "sites": [["Ca", "2a", 0, 0, 0], ["La", "4h", 0.1727, 0.6727, 0.5], ["In", "4g", 0.3768, 0.8768, 0]], "relaxed_in": "r²SCAN", "starting_structure": "a calculated one from the Alexandria database"}, "ground_state": {"method": "r²SCAN", "program": "dft", "energy_above_hull_meV_per_atom": 49, "magnetic_order": "ferromagnetic", "kind_of_order_is_decided_in_this_method": false}, "notes_on_the_results": {"notes": ["The anisotropy is not settled, since the spins' response to spin–orbit coupling could not be solved."]}, "run_times": {"this_calculation": ["r²SCAN single point with force-theorem magnetic anisotropy, stopped by an error (10 atoms, 108 k-points, spin-polarised): 40 s on 16 vCPUs (AMD EPYC)."]}}